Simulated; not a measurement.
{"title": "Br₂ breaking its Br–Br bond, on bare InP(110)", "sort": "an etchant's dissociation", "process": "chemical etching, by neutral molecules or atoms in a vacuum, with no ions, light or solvent", "equation": "the surface + Br₂(g) → Br (on 1 In) + Br (on 1 P)", "notation": "A star marks an atom that is bound to the rest of the solid, a dot a dangling bond, and (g) one molecule or atom in the gas.", "surface": "bare InP(110).", "molecules": ["Br₂, bromine"], "series": [{"series": "A molecule breaks one of its bonds on a bare surface (the surface: bare InP(110))", "what_changes": "the etchant", "here": "Br₂"}, {"series": "A molecule breaks one of its bonds on a bare surface (the etchant: Br₂)", "what_changes": "the surface and its site", "here": "bare InP(110)"}], "method": {"slab": "The slab was cut from the bulk crystal, with 5 atomic layers and a bare, relaxed back. The lowest 2 are held. For this record DFT relaxed all but the 24 held atoms of the slab's 60 (In₃₀P₃₀), in a periodic cell of 12.49 by 11.77 Å at 90° (1.47 nm²) that is 25 Å high.", "dft": "Plane-wave PAW DFT, with a cutoff of 510 eV (around which the plane waves fade out), a 2×2 mesh of k-points shifted from Γ by 0.5 and 0.5 of a step, Gaussian smearing of 0.01 eV and a dipole correction. Each gas is one molecule in a box, at the same cutoff. Structures were converged on r²SCAN+rVV10's own forces, to 0.03 eV/Å unless a doubt says otherwise, by our optimiser, in which a learned potential only chooses the next point. Each energy is then a single point with a search for lower electronic states, magnetic ones included. The values in HSE06-D3(BJ), rev-vdW-DF2 and RPBE are such single points on r²SCAN+rVV10's structures, and not those methods' own minima or saddles. RPBE has no dispersion term, so can put a state that dispersion binds, as it does a large adsorbed molecule, far too high.", "search": "Paths were searched with the potential PET-MAD (PET-MAD-S 1.6, learned from r²SCAN without spin), with D3(BJ) added. From 4 choices of reacting atoms it relaxed 108 poses with the bonds half made, tried to climb from 20 of them to saddles, and drove the bonds from 10 other starts, and found 10 paths, repeats included. The choices were of these sorts: with only Br drawn to In; with Br drawn to In and Br to P; with Br drawn to In and Br to In. 5 of the lowest paths were then tried in DFT. The record gives one that runs downhill from the gas if there is one, and otherwise the lowest, preferring those without side reactions. Each saddle has a negative curvature in DFT, and was followed down on both sides. A lower path, or another reaction altogether, may exist. Any barrier between the gas and the path's start wasn't searched for in DFT. Beside those counts, a second search from 40 new starts, with another learned potential, offered DFT no further path. The lowest product was sought from poses of the whole gas, and then by 435 relaxations in another learned potential, with the fragments set down at random sites or as in like cases' products. DFT relaxed 3 of the forms that those searches gave. The times that are listed leave out those searches' runs on the potentials.", "zero_point_terms": "They are harmonic, from the vibrations of 7 atoms at and around the reacting bonds, with all the others held.", "warnings": "The optimiser's points go through the program's interface for dynamics, which can warn of a trajectory's energy whenever the search jumps to an unrelated structure. A real change of electronic state at a given structure shows against its single point, and is then listed as a doubt."}, "known_errors": ["This sort of step hasn't been checked against measurements. Where 17 saddles from the same search were set against experiments, mostly for small molecules on silicon and metals, r²SCAN+rVV10's energy from the gas was off by 0.38 eV on average (70% of their mean size), and too low in 16.", "In a random 44 steps with a whole barrier, a harder search from another seed moved that by a mean 0.04 eV (3%), and lowered no highest saddle by over 0.05 eV, but in two it found only a barrier 0.3 or 0.5 eV (5 or 48%) higher. Of eight with a partial or stray path, it lowered one by 1.05 eV (75% of those barriers' mean). Of 11 with no barrier, it gave a saddle in one. ", "Energies are electronic ones, extrapolated to no smearing, with no zero-point, thermal or entropy terms and no spin–orbit coupling. They hold for this slab and coverage, and the slab's size wasn't varied for this case.", "The usual search tries only some starts, at nearby pairs of sites, so for a dissociation it can miss a much easier route, such as an attack from another side or by a farther atom."], "doubts": ["Some of these results are doubtful; see the notes after them."], "reacting_bonds": {"mechanism_searched": "One Br–Br bond parts. The halves were drawn towards open atoms of the surface, but are free to end anywhere, or to part further.", "site_and_mechanism": "with only Br drawn to In", "bonds_to_break": ["Br61–Br62"], "pairs_that_the_search_drew_together": ["In49–Br61"]}, "outcome": "One saddle was found on the path. The lowest product found is another form of Br (on 1 In) + Br (on 1 P).", "values": [{"quantity": "barrier", "definition": "The energy of the saddle less that of the path's start.", "eV": {"r²SCAN+rVV10": 0.1, "HSE06-D3(BJ)": 0.1, "rev-vdW-DF2": 0.1, "RPBE": 0.25}, "agreement": "The slab's 3 methods with dispersion span 0.00 eV.", "zero_point_term_to_add_eV": {"r²SCAN+rVV10": 0.0}}, {"quantity": "saddle's energy from the gas", "definition": "The energy of the saddle less that of the reactants apart. It's negative where the saddle lies below the gas's level.", "eV": {"r²SCAN+rVV10": -0.68, "HSE06-D3(BJ)": -0.65, "rev-vdW-DF2": -0.67, "RPBE": -0.01}, "agreement": "The slab's 3 methods with dispersion agree on the sign, and span 0.03 eV, or 4% of r²SCAN+rVV10's value.", "zero_point_term_to_add_eV": {"r²SCAN+rVV10": 0.0}}, {"quantity": "reverse barrier", "definition": "The energy of the saddle less that of the path's end.", "eV": {"r²SCAN+rVV10": 1.84, "HSE06-D3(BJ)": 1.97, "rev-vdW-DF2": 1.62, "RPBE": 1.64}, "agreement": "The slab's 3 methods with dispersion span 0.35 eV, or 19% of r²SCAN+rVV10's value.", "zero_point_term_to_add_eV": {"r²SCAN+rVV10": -0.02}}, {"quantity": "adsorption energy", "definition": "The energy of the path's start less that of the reactants apart. It's negative where the gas binds, before it reacts. Only places near the reacting sites were searched.", "eV": {"r²SCAN+rVV10": -0.78, "HSE06-D3(BJ)": -0.75, "rev-vdW-DF2": -0.77, "RPBE": -0.25}, "agreement": "The slab's 3 methods with dispersion agree on the sign, and span 0.03 eV, or 4% of r²SCAN+rVV10's value. RPBE, without dispersion, has the same sign as r²SCAN+rVV10.", "zero_point_term_to_add_eV": {"r²SCAN+rVV10": 0.01}}, {"quantity": "reaction energy", "definition": "The energy of the path's end less that of the reactants apart. It's negative where the step releases energy. The product is the minimum in which this path ends, and may not be the lowest.", "eV": {"r²SCAN+rVV10": -2.52, "HSE06-D3(BJ)": -2.62, "rev-vdW-DF2": -2.29, "RPBE": -1.65}, "agreement": "The slab's 3 methods with dispersion agree on the sign, and span 0.33 eV, or 13% of r²SCAN+rVV10's value. RPBE, without dispersion, has the same sign as r²SCAN+rVV10.", "zero_point_term_to_add_eV": {"r²SCAN+rVV10": 0.02}}, {"quantity": "reaction energy to the lowest product found", "definition": "The energy of the same bond's splitting, to the lowest product of a separate search over sites and conformers, which a learned potential proposed and DFT relaxed. No path to that product was calculated. This case's series take this value. In it Br61 is bonded to In49; Br62 is bonded to P55.", "eV": {"r²SCAN+rVV10": -2.95, "HSE06-D3(BJ)": -3.07, "rev-vdW-DF2": -2.68, "RPBE": -2.06}, "agreement": "The slab's 3 methods with dispersion agree on the sign, and span 0.39 eV, or 13% of r²SCAN+rVV10's value. RPBE, without dispersion, has the same sign as r²SCAN+rVV10."}], "rate_constants": {"about": "log₁₀ of rates in s⁻¹ over one saddle at one site, by harmonic transition-state theory. Each takes its method's energies, and r²SCAN+rVV10's quantum vibrations of the atoms that the zero-point terms cover, with those under 50 cm⁻¹ raised to that. The spread is that of the methods with dispersion. It isn't the whole error, since tunnelling, other paths, anharmonic motion and the other atoms' entropy are left out. None is given where a barrier is too low for the theory, or from a molecule that the method binds by under 3kT. They haven't been checked against measurements, and aren't rates of growth or etching.", "tables": [{"of": "From the path's start over the saddle. The molecule can desorb instead, so this doesn't rank gases by how readily they react.", "rates": [{"celsius": 25, "log10_per_second": {"r²SCAN+rVV10": 10.7, "HSE06-D3(BJ)": 10.6, "rev-vdW-DF2": 10.6, "RPBE": 8.2}, "spread_in_decades": 0.1}, {"celsius": 250, "log10_per_second": {"r²SCAN+rVV10": 11.4, "HSE06-D3(BJ)": 11.3, "rev-vdW-DF2": 11.3, "RPBE": 9.9}, "spread_in_decades": 0.1}, {"celsius": 600, "log10_per_second": {"r²SCAN+rVV10": 11.8, "HSE06-D3(BJ)": 11.7, "rev-vdW-DF2": 11.7, "RPBE": 10.9}, "spread_in_decades": 0.1}]}, {"of": "Backwards from the path's end over the saddle.", "rates": [{"celsius": 25, "log10_per_second": {"r²SCAN+rVV10": -18.5, "HSE06-D3(BJ)": -20.7, "rev-vdW-DF2": -14.8, "RPBE": -15.2}, "spread_in_decades": 5.9}, {"celsius": 250, "log10_per_second": {"r²SCAN+rVV10": -5.2, "HSE06-D3(BJ)": -6.4, "rev-vdW-DF2": -3.1, "RPBE": -3.3}, "spread_in_decades": 3.3}, {"celsius": 600, "log10_per_second": {"r²SCAN+rVV10": 1.9, "HSE06-D3(BJ)": 1.2, "rev-vdW-DF2": 3.2, "RPBE": 3.1}, "spread_in_decades": 2.0}]}]}, "notes": ["In the potential, 6 of the 10 paths that were found reached the product with no saddle."], "states": {"about": "All of these are r²SCAN+rVV10's, unless a key names another method. An atom's number is its place in the cell, and a bonded neighbour is any atom within about 1.3 times the sum of the covalent radii, which at a saddle can be a mere contact. Energies count from the surface before the step, with any arriving gas far away. An imaginary wavenumber is from DFT's curvature along a direction that the optimiser's model gave, so its size is a lower limit. A slab's gap and edges are those of the whole thin slab at its k-points, surface states and underside included, so they aren't the material's own. Those points omit Γ, so they can overstate even the slab's gap, and serve only to compare states. Where a molecule has no bound empty level, its LUMO is a state of its box. The dipole is the whole cell's, and is positive where its positive end is on top.", "in_order": [{"state": "the surface before the step", "is": "a minimum", "bonded_neighbours_Å": {"In49": "P59 2.51, P55 2.51, P43 2.52"}, "bader_charges_e": {"In49": 0.87}, "gap_eV": {"r²SCAN+rVV10": 1.87, "HSE06-D3(BJ)": 2.25}, "band_edges_from_the_vacuum_eV": {"r²SCAN+rVV10": {"highest_filled": -5.66, "lowest_empty": -3.79}, "HSE06-D3(BJ)": {"highest_filled": -5.86, "lowest_empty": -3.61}}, "dipole_e_Å": 0.0}, {"state": "the arriving gas", "is": "a molecule of Br₂", "lengths_Å": {"Br61–Br62": 2.29}, "bonded_neighbours_Å": {"Br61": "Br62 2.29", "Br62": "Br61 2.29"}, "bader_charges_e": {"Br61": 0.0, "Br62": 0.0}, "homo_lumo_gap_eV": {"r²SCAN+rVV10": 2.65, "HSE06-D3(BJ)": 3.71}}, {"state": "the path's start", "is": "a minimum", "energy_eV": -0.78, "lengths_Å": {"Br61–Br62": 2.46, "In49–Br61": 2.78}, "bonded_neighbours_Å": {"In49": "P55 2.50, P43 2.52, P59 2.60, Br61 2.78", "Br61": "Br62 2.46, In49 2.78", "Br62": "Br61 2.46"}, "bader_charges_e": {"In49": 0.94, "Br61": -0.12, "Br62": -0.19, "sum over the atoms from the gas": -0.31}, "gap_eV": {"r²SCAN+rVV10": 1.34, "HSE06-D3(BJ)": 1.79}, "dipole_e_Å": -0.31}, {"state": "the saddle", "is": "a saddle", "energy_eV": -0.68, "lengths_Å": {"Br61–Br62": 2.46, "In49–Br61": 2.72}, "imaginary_wavenumber_per_cm": 57, "bonded_neighbours_Å": {"In49": "P55 2.51, P43 2.53, P59 2.59, Br61 2.72", "Br61": "Br62 2.46, In49 2.72", "Br62": "Br61 2.46"}, "bader_charges_e": {"In49": 0.95, "Br61": -0.13, "Br62": -0.16, "sum over the atoms from the gas": -0.3}, "gap_eV": {"r²SCAN+rVV10": 1.04, "HSE06-D3(BJ)": 1.46}, "dipole_e_Å": -0.2}, {"state": "the path's end", "is": "a minimum", "energy_eV": -2.52, "lengths_Å": {"Br61–Br62": 3.62, "In49–Br61": 2.54}, "bonded_neighbours_Å": {"In49": "Br61 2.54, P59 2.55, P55 2.56, P43 2.61", "Br61": "In49 2.54", "Br62": "P56 2.22"}, "bader_charges_e": {"In49": 1.05, "Br61": -0.6, "Br62": -0.34, "sum over the atoms from the gas": -0.93}, "gap_eV": {"r²SCAN+rVV10": 1.82, "HSE06-D3(BJ)": 2.23}, "dipole_e_Å": -0.34, "other_bonds_since_the_reactants": "P56–Br62 formed"}]}, "structures": {"about": "Positions in Å of the reacting groups and the atoms that hold them, with the vacuum along +z. The minima and saddles are r²SCAN+rVV10's. The slab is periodic in its plane, so two bonded atoms may be printed a cell apart.", "the path's start": "P43 4.15 -1.47 12.46; In49 4.20 0.40 14.15; P55 6.24 1.70 14.79; P56 6.24 -4.22 14.79; P59 2.05 1.72 14.77; Br61 2.77 -0.57 16.34; Br62 3.54 -2.37 17.82", "the saddle": "P43 4.16 -1.46 12.48; In49 4.18 0.44 14.14; P55 6.24 1.72 14.78; P56 6.27 -4.31 14.78; P59 2.04 1.75 14.77; Br61 3.03 -0.61 16.37; Br62 4.52 -2.46 17.02", "the path's end": "P43 4.15 -1.39 12.56; In49 4.09 0.26 14.59; P55 6.21 1.67 14.84; P56 6.31 -4.56 14.37; P59 2.06 1.80 14.76; Br61 3.59 -1.20 16.61; Br62 6.58 -3.19 16.11"}, "notes_on_the_results": {"doubts": ["At the saddle none of the step's own bonds is clearly forming or breaking: each is either well beyond a bond's length or little changed by the unstable mode, in which Br62 moves most. So it's either a very loose saddle or that of another motion on the way, such as a group's turning. Values that rest on it are this path's, and a better path may lie lower."]}, "run_times": ["search for the step's paths with the learned potential PET-MAD and D3(BJ) (62 atoms): 786 s on 16 vCPUs (Intel Xeon).", "starts for a second search with the learned potential PET-MAD and D3(BJ) (62 atoms): 152 s on 8 vCPUs (Intel Xeon).", "searches for saddles and their ends with a learned potential, and not DFT (62 atoms): 16 s on one shared H100.", "r²SCAN+rVV10 relaxation, with the learned potential PET-MAD choosing the steps, 7 runs (60 to 62 atoms): 31 to 459 s each on 16 vCPUs (AMD EPYC, AMD EPYC 9755, Intel Xeon).", "r²SCAN+rVV10 single point, with a search for lower electronic states, 10 runs (60 to 62 atoms): 67 to 1,167 s each on 16 vCPUs (AMD EPYC, AMD EPYC 9755, Intel Xeon).", "r²SCAN+rVV10 relaxation of a molecule in the DFT code, with the learned potential PET-MAD choosing the steps (2 atoms): 9 s on 8 vCPUs (AMD EPYC).", "r²SCAN+rVV10 single point of a molecule in the DFT code, with a search for lower electronic states (2 atoms): 12 s on 8 vCPUs (AMD EPYC).", "r²SCAN+rVV10 search for saddles and their ends in the DFT code, with the learned potential PET-MAD choosing the steps (62 atoms): 2,622 s on 16 vCPUs (AMD EPYC).", "rev-vdW-DF2 single point, with a search for lower electronic states, 2 runs (60 to 62 atoms): 45 to 90 s each on 16 vCPUs (AMD EPYC, AMD EPYC 9755).", "RPBE single point, with a search for lower electronic states, 2 runs (60 to 62 atoms): 36 to 112 s each on 16 vCPUs (AMD EPYC, Intel Xeon Platinum 8488C).", "HSE06-D3(BJ) single point, with a search for lower electronic states (62 atoms): 23 s on one H100.", "ωB97M-V single point, with a search for lower electronic states (62 atoms): 53 s on one H100.", "rev-vdW-DF2 single point of a molecule in the DFT code, with a search for lower electronic states (2 atoms): 9 s on 8 vCPUs (AMD EPYC).", "RPBE single point of a molecule in the DFT code, with a search for lower electronic states (2 atoms): 5 s on 8 vCPUs (AMD EPYC).", "HSE06-D3(BJ) single point of a molecule in the DFT code, with a search for lower electronic states (2 atoms): 8 s on 8 vCPUs (AMD EPYC).", "HSE06-D3(BJ) single point, with a search for lower electronic states (60 atoms): 14 s on one H200.", "rev-vdW-DF2 single points on 3 structures in the DFT code, with a search for lower electronic states (62 atoms): 653 s on 16 vCPUs (Intel Xeon).", "RPBE single points on 3 structures in the DFT code, with a search for lower electronic states (62 atoms): 409 s on 16 vCPUs (Intel Xeon).", "HSE06-D3(BJ) single points on 3 structures in the DFT code, with a search for lower electronic states (62 atoms): 50 s on one H100.", "r²SCAN+rVV10 force constants by finite differences in the DFT code, 4 runs (60 to 62 atoms): 589 to 909 s each on 16 vCPUs (AMD EPYC 9755, Intel Xeon 6975P-C).", "r²SCAN+rVV10 force constants by finite differences in the DFT code (2 atoms): 21 s on 8 vCPUs (AMD EPYC)."]}